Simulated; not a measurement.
{"formula": "TlNiSbS3", "space_group": "P2_1/m", "property": "relaxed structure and formation energy", "method": {"name": "r²SCAN+rVV10", "program": "our DFT code"}, "notes": ["A learned potential took the relaxation's first steps, and DFT finished it. No distortion of lower symmetry was looked for, except any that an order of spins or orbitals brings, so the crystal may be unstable against one.", "The values with spin–orbit coupling rest on a further run, with no atom moved and the spins started along c. All the others leave it out. In our tests on six compounds, our DFT code and VASP differed by 0.01 eV per atom on average in the coupling's effect on the formation energy.", "The hull is built from a list of measured and predicted phases of these elements, in the same method. Most of those were relaxed by a learned potential and then loosely by DFT, which in a few left the potential's cell as it was.", "In our tests the cohesive energies of 22 transition metals missed by 0.4 eV per atom on average, and a compound carries its elements' errors in proportion.", "Without spin–orbit coupling, which lowers free atoms of Tl, Pb, Bi and Po, the cohesive energy is too high.", "A label such as S1 counts that element's sites, in the structure's order.", "Our list of phases has no other structure of this formula, so none was compared.", "Its gap is called direct or indirect in the zone of the magnetic cell, which is twice as large as the crystal's primitive cell and folds its bands.", "r²SCAN's large moments can open a gap in a chalcogenide or pnictide of Fe, Co or Ni that is really a metal, as FeSe is, though a real gap may also be over twice as wide.", "r²SCAN+rVV10 can choose the wrong magnetic order, or give one to a crystal that really has none."], "caution": "Some of these results are doubtful; see the notes after them.", "values": {"formation_energy_eV_per_atom": -0.35, "energy_above_hull_meV_per_atom": 99, "cohesive_energy_eV_per_atom": 3.56, "band_gap_eV": 0.12, "gap_is_direct": false, "least_direct_gap_eV": 0.16, "density_g_per_cm3": 5.33, "volume_Å3_per_atom": 24.98, "magnetic_order": "antiferromagnetic", "kind_of_order_is_decided_in_this_method": true, "net_moment_μB_per_formula_unit": 0.0, "formation_energy_with_spin_orbit_eV_per_atom": -0.321, "band_gap_with_spin_orbit_eV": 0.12, "dimensions_of_bonding": 3, "is_polar": false, "nearest_neighbours_Å": {"Ni–S": 2.23, "Sb–S": 2.45, "Tl–S": 3.12}, "neighbours": {"Tl": "7 S at 3.12 to 3.35 Å and 1 Ni at 3.44 Å", "Ni": "4 S (2 at 2.23, 1 at 2.24 and 1 at 2.25 Å), 2 Ni at 2.61 Å and 1 Tl at 3.44 Å [NiS₄ tetrahedron, angles 104 to 121°]", "Sb": "5 S (1 at 2.45, 2 at 2.65 and 2 at 2.87 Å)", "S1": "3 Ni (2 at 2.23 and 1 at 2.24 Å) and 2 Tl at 3.24 Å", "S2": "1 Ni at 2.25 Å, 2 Sb at 2.65 Å and 3 Tl (1 at 3.25 and 2 at 3.35 Å)", "S3": "3 Sb (1 at 2.45 and 2 at 2.87 Å) and 2 Tl at 3.12 Å"}, "shortest_distances_of_other_pairs_Å": {"Ni–Sb": 3.85, "Tl–Tl": 3.87, "Sb–Sb": 3.87}, "lowest_mixture_of_other_formulas": [{"formula": "TlSbS2", "space_group": "P-1", "share_of_atoms": 0.667, "formation_energy_eV_per_atom": -0.419}, {"formula": "NiS", "space_group": "P6_3/mmc", "share_of_atoms": 0.333, "formation_energy_eV_per_atom": -0.506}], "energy_above_that_mixture_meV_per_atom": 99}, "structure": {"cell": {"a": 8.72, "b": 3.874, "c": 8.924, "beta": 96.18}, "sites": [["Tl", "2e", 0.167, 0.25, 0.1215], ["Ni", "2e", 0.5556, 0.25, 0.0871], ["Sb", "2e", 0.1777, 0.25, 0.6158], ["S", "2e", 0.5343, 0.25, 0.8344], ["S", "2e", 0.8055, 0.25, 0.1807], ["S", "2e", 0.8968, 0.25, 0.6178]], "relaxed_in": "r²SCAN+rVV10", "before_relaxation": {"source": "a calculated one from the Alexandria database", "space_group": "P2_1/m", "cell": {"a": 8.945, "b": 3.914, "c": 9.169, "beta": 100.18}, "sites": [["Tl", "2e", 0.1967, 0.25, 0.1504], ["Ni", "2e", 0.573, 0.25, 0.0789], ["Sb", "2e", 0.1558, 0.25, 0.6413], ["S", "2e", 0.4989, 0.25, 0.8374], ["S", "2e", 0.8312, 0.25, 0.1573], ["S", "2e", 0.8739, 0.25, 0.5936]]}}, "notes_on_the_results": {"notes": ["Through its 7 S, Tl shares faces with 2 Tl, edges with 2 Tl, 3 Ni and 4 Sb, and corners with 3 Ni and 4 Sb. Through its 4 S, Ni shares edges with 3 Tl and 2 Ni, and corners with 3 Tl, 2 Ni (Ni–S–Ni 121°) and 2 Sb. Through its 5 S, Sb shares edges with 4 Tl and 4 Sb, and corners with 4 Tl and 2 Ni.", "The strongest bonds, judged by their lengths, form a three-dimensional network, which would be layers without the Sb–S bonds of 2.87 Å or more.", "The formation energy is relative to hcp Tl, ferromagnetic fcc Ni, rhombohedral Sb and orthorhombic S₈.", "In its magnetic order, a distortion strains the crystal by up to 0.5% and shifts atoms by up to 0.02 Å, which is averaged out in the structure that is given.", "Spin–orbit coupling changes the gap by at most a third, and on average narrows the direct gaps by under a third of the least one, so the bands are taken not to be inverted by it."], "on_the_method": {"known_error": "On compounds with a large volume per atom in our tests, it missed measured formation enthalpies by 0.06 eV per atom and volumes by 1.7% on average. Its competing phases and elements may have used any of our builds. Put on one zero, their energies agreed within 0.13 meV per atom in nine of ten, but about one magnetic run in fifty ended in another state."}}, "run_times": {"relaxation_and_ground_state": ["The learned potential PET-OMat, first guess at the structure, which DFT may not use (12 atoms): 7 s on 4 vCPUs (Intel Xeon).", "Our DFT code, r²SCAN+rVV10 single point (12 atoms, 36 k-points, spin-polarised): 12 s on 4 vCPUs (Intel Xeon).", "Our DFT code, r²SCAN+rVV10 single point, 16 runs (light settings): from 10 s (12 atoms, 108 k-points, spin-polarised) to 52 s (48 atoms, 32 k-points, spin-polarised) on 16 vCPUs (Intel Xeon), summing to 5.3 min.", "Our DFT code, r²SCAN+rVV10 relaxation, 5 runs (spin-polarised): from 57 s (12 atoms, 336 k-points, 7 steps) to 2.1 min (24 atoms, 80 k-points, 10 steps) on 16 vCPUs (Intel Xeon), summing to 6.8 min.", "Our DFT code, r²SCAN+rVV10 single point with band energies, 4 runs (24 atoms, spin-polarised): from 25 s (24 k-points, bands at 11 k-points) to 2.9 min (168 k-points, bands at 125 k-points) on 16 vCPUs (Intel Xeon), summing to 6.6 min.", "Our DFT code, r²SCAN+rVV10+SOC single point with band energies, 2 runs (24 atoms, 24 k-points): 68 s (bands at 11 k-points) and 96 s (with a search for the band edges over many further k-points) on 16 vCPUs (Intel Xeon).", "Together these used 5.7 vCPU-hours."]}}